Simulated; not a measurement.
{"formula": "LaZn2Al", "space_group": "Cmcm", "property": "Bader charges", "method": {"name": "r²SCAN, with Bader's analysis of the density", "program": "our DFT code", "known_error": "In our tests on over 100 crystals, our DFT code's and VASP's mean charges of an element differed by 0.01 e in the median, and by about 0.3 e at most, in perchlorates, where our DFT code's match a calculation with all the electrons."}, "notes": ["A Bader charge is not an oxidation state: in a salt it's usually smaller, and in an alloy it also counts how the atoms share the space.", "Our own script averages the atoms' charges, and gives any maximum of the density on a bond between two like atoms of a non-metal or metalloid to those atoms.", "Electrons between the atoms, as in an electride, count as an atom's unless the density has a maximum there."], "structure": {"cell": {"a": 4.628, "b": 10.737, "c": 6.643}, "sites": [["La", "4c", 0, 0.1015, 0.25], ["Zn", "8f", 0, 0.3842, 0.0605], ["Al", "4c", 0, 0.8014, 0.25]], "relaxed_in": "r²SCAN", "starting_structure": "a calculated one from the Alexandria database"}, "values": {"mean_charges_e": {"La": 1.3, "Zn": -0.6, "Al": -0.1}, "mean_basin_volumes_Å3": {"La": 22.9, "Zn": 20.0, "Al": 19.5}}, "ground_state": {"method": "r²SCAN", "program": "our DFT code", "energy_above_hull_meV_per_atom": 37, "magnetic_order": "none"}, "run_times": {"this_property": ["Our DFT code, r²SCAN single point with Bader charges (8 atoms, 576 k-points): 19 s on 4 vCPUs (AMD EPYC)."]}}